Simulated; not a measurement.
{"formula": "Mg3In3Ga2", "space_group": "C2/m", "property": "orbital make-up of the electronic states", "method": {"name": "r²SCAN, with Löwdin's projections of the states", "program": "our DFT code", "known_error": "In our tests on 61 crystals, our DFT code and VASP agreed within 0.05 eV on a centre and 1 point on a share nine times in ten, but another choice of orbitals often changes a share by 10 to 60% of itself, and typically moves a centre by 0.1 eV, or by 0.3 for an early metal's d and 0.7 for a metal's p."}, "notes": ["Our DFT code projects the states on free atoms' orbitals, made orthogonal by Löwdin's method, and our own script averages over energy, so counts and shares are approximate.", "A shell's centre is the mean energy of the middle 80% of its filled states, over all its element's atoms, and its marks are the means around their 10% and 90% points. Its count includes its share of the bonds, so a formally empty shell has one too.", "Energies are from the Fermi level, and states are counted down to −17 eV. A shell may have gaps between its marks, so its centre is a mean and needn't be a level. Weight in a distant band can pull a mark far out, and the centre too.", "Densities of states are of both spins, and are converged to about 5%, except beside narrow peaks and in dips. Those at the Fermi level are averaged over about 0.1 eV, so beside a steep edge they take in its tail.", "The rest of the states lies in shells that aren't named, such as most elements' outer s, or in no orbital, as between the atoms. Most metals' empty p shells aren't projected on, so their neighbours' counts and shares take in part of that weight.", "These states are calculated without spin–orbit coupling, which would split In 5p.", "The remaining notes are on the crystal's structure and ground state.", "The crystal's structure is within 0.1 Å of space group Immm."], "structure": {"cell": {"a": 17.858, "b": 4.41, "c": 4.526, "beta": 104.32}, "sites": [["Mg", "2a", 0, 0, 0], ["Mg", "4i", 0.1344, 0, 0.634], ["In", "2d", 0, 0.5, 0.5], ["In", "4i", 0.3692, 0, 0.8705], ["Ga", "4i", 0.2487, 0, 0.2497]], "relaxed_in": "r²SCAN", "starting_structure": "a calculated one from the Alexandria database"}, "values": {"filled_shells": {"In 5s": {"electrons_per_atom": 1.3, "centre_eV": -5.32, "lower_mark_eV": -8.7, "upper_mark_eV": -1.3}, "In 5p": {"electrons_per_atom": 2.5, "centre_eV": -3.31, "lower_mark_eV": -7.4, "upper_mark_eV": -0.6}, "Ga 4s": {"electrons_per_atom": 1.4, "centre_eV": -5.43, "lower_mark_eV": -9.3, "upper_mark_eV": -1.0}, "Ga 4p": {"electrons_per_atom": 2.2, "centre_eV": -3.57, "lower_mark_eV": -8.0, "upper_mark_eV": -0.7}}, "states_at_the_fermi_level_per_eV_per_atom": 0.38, "mean_states_per_eV_per_atom_in_ranges_from_the_fermi_level": {"−1.5 to 0 eV": 0.37, "−0.3 to 0 eV": 0.37, "0 to 0.3 eV": 0.35, "0 to 1.5 eV": 0.39}, "shares_at_the_fermi_level_percent": {"In 5p": 37, "Ga 4p": 23, "In 5s": 13, "Ga 4s": 9, "the rest": 19}, "states_at_the_fermi_level_per_eV_per_atom_of_its_element": {"In 5s": 0.13, "In 5p": 0.37, "Ga 4s": 0.14, "Ga 4p": 0.34}}, "ground_state": {"method": "r²SCAN", "program": "our DFT code", "energy_above_hull_meV_per_atom": 81, "magnetic_order": "none"}, "notes_on_the_results": {"notes": ["Within 1.5 eV of the Fermi level the density of states, per eV and atom and averaged over about 0.1 eV, is highest (0.43) at +0.90 eV. Within 1.5 eV of the Fermi level it is lowest (0.33) at −1.05 eV."]}, "run_times": {"this_property": ["Our DFT code, r²SCAN single point with density of states (8 atoms, 8×8×8 k-mesh, 15×15×15 k-mesh for the density of states): 37 s on 16 vCPUs (AMD EPYC)."]}}